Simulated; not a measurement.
{"formula": "Tl2Bi8S13", "space_group": "C2/m", "property": "Bader charges", "method": {"name": "r²SCAN+rVV10, with Bader's analysis of the density", "program": "our DFT code", "known_error": "In our tests on over 100 crystals, our DFT code's and VASP's mean charges of an element differed by 0.01 e in the median, and by about 0.3 e at most, in perchlorates, where our DFT code's match a calculation with all the electrons."}, "notes": ["Sites are numbered by element in the order of the structure's list, and are given only where an element's atoms differ by 0.05 e or more.", "A Bader charge is not an oxidation state: in a salt it's usually smaller, and in an alloy it also counts how the atoms share the space.", "Our own script averages the atoms' charges, and gives any maximum of the density on a bond between two like atoms of a non-metal or metalloid to those atoms.", "The values leave out spin–orbit coupling.", "The remaining notes are on the crystal's structure and ground state.", "The ground state's two gaps alone don't show whether spin–orbit coupling has inverted the bands.", "Without spin–orbit coupling, the gap in r²SCAN+rVV10 of a compound of Pb, Bi or Po can be far wider than the real one, as it is in PbTe and Bi₂Te₃.", "With spin–orbit coupling a gap in r²SCAN+rVV10 is usually too narrow, unless the bands are inverted, so it needn't be nearer the real one than the gap without."], "values": {"mean_charges_e": {"Tl": 0.65, "Bi": 1.35, "S": -0.93}, "charges_of_unlike_sites_e": {"S1": -1.04, "S2": -0.91, "S3": -0.94, "S4": -0.92, "S5": -0.85, "S6": -1.0, "S7": -0.91}, "mean_basin_volumes_Å3": {"Tl": 31.6, "Bi": 22.3, "S": 28.5}}, "structure": {"cell": {"a": 26.193, "b": 4.009, "c": 11.714, "beta": 92.02}, "sites": [["Tl", "4i", 0.4094, 0, 0.4535], ["Bi", "4i", 0.0766, 0, 0.2035], ["Bi", "4i", 0.1883, 0, 0.9522], ["Bi", "4i", 0.2792, 0, 0.6368], ["Bi", "4i", 0.4424, 0, 0.1254], ["S", "2a", 0, 0, 0], ["S", "4i", 0.1098, 0, 0.7709], ["S", "4i", 0.143, 0, 0.3783], ["S", "4i", 0.2541, 0, 0.1409], ["S", "4i", 0.2914, 0, 0.4172], ["S", "4i", 0.3698, 0, 0.9325], ["S", "4i", 0.4798, 0, 0.7033]], "relaxed_in": "r²SCAN+rVV10", "starting_structure": "a guess, made by putting other elements into another crystal's structure, and relaxing or resizing it with learned potentials"}, "ground_state": {"method": "r²SCAN+rVV10", "program": "our DFT code", "energy_above_hull_meV_per_atom": 3, "magnetic_order": "none"}, "run_times": {"this_property": ["Our DFT code, r²SCAN+rVV10 single point with Bader charges (23 atoms, 80 k-points): 37 s on 16 vCPUs (Intel Xeon)."]}}